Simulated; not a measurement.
{"formula": "La2YGaN", "space_group": "P4/mmm", "property": "orbital make-up of the electronic states", "method": {"name": "r²SCAN, with Löwdin's projections of the states", "program": "our DFT code", "known_error": "In our tests on 61 crystals, our DFT code and VASP agreed within 0.05 eV on a centre and 1 point on a share nine times in ten, but another choice of orbitals often changes a share by 10 to 60% of itself, and typically moves a centre by 0.1 eV, or by 0.3 for an early metal's d and 0.7 for a metal's p."}, "notes": ["Our DFT code projects the states on free atoms' orbitals, made orthogonal by Löwdin's method, and our own script averages over energy, so counts and shares are approximate.", "A shell's centre is the mean energy of the middle 80% of its filled states, over all its element's atoms, and its marks are the means around their 10% and 90% points. Its count includes its share of the bonds, so a formally empty shell has one too.", "What a shell has below the lowest energy that is counted, as in the 2s bands of N, O and F, is left out, so its count can be short.", "Energies are from the Fermi level, and states are counted down to −12 eV, or −17 for Ga 4s. A shell may have gaps between its marks, so its centre is a mean and needn't be a level. Weight in a distant band can pull a mark far out, and the centre too.", "Densities of states are of both spins, and are converged to about 5%, except beside narrow peaks and in dips. Those at the Fermi level are averaged over about 0.1 eV, so beside a steep edge they take in its tail.", "The rest of the states lies in shells that aren't named, such as most elements' outer s, or in no orbital, as between the atoms. Most metals' empty p shells aren't projected on, so their neighbours' counts and shares take in part of that weight.", "The d shells of La and Y are wide enough to take in part of the neighbours' states, so their weight in the filled states and at the Fermi level can be too high.", "The f shell of La is empty in the free atom, so its count is mixed in from other states, and its weight in the filled states and at the Fermi level depends much on the projection."], "structure": {"cell": {"a": 5.065, "c": 4.783}, "sites": [["La", "2e", 0, 0.5, 0.5], ["Y", "1a", 0, 0, 0], ["Ga", "1c", 0.5, 0.5, 0], ["N", "1b", 0, 0, 0.5]], "relaxed_in": "r²SCAN", "starting_structure": "a calculated one from the Alexandria database"}, "values": {"filled_shells": {"La 5d": {"electrons_per_atom": 1.9, "centre_eV": -1.89, "lower_mark_eV": -4.9, "upper_mark_eV": -0.3}, "La 4f": {"electrons_per_atom": 0.2, "centre_eV": -2.09, "lower_mark_eV": -4.1, "upper_mark_eV": -0.4}, "Y 4d": {"electrons_per_atom": 1.7, "centre_eV": -1.85, "lower_mark_eV": -4.8, "upper_mark_eV": -0.3}, "Ga 4s": {"electrons_per_atom": 1.2, "centre_eV": -5.72, "lower_mark_eV": -6.1, "upper_mark_eV": -5.1}, "Ga 4p": {"electrons_per_atom": 2.3, "centre_eV": -1.29, "lower_mark_eV": -2.1, "upper_mark_eV": -0.6}, "N 2p": {"electrons_per_atom": 4.0, "centre_eV": -3.4, "lower_mark_eV": -4.5, "upper_mark_eV": -2.2}}, "states_at_the_fermi_level_per_eV_per_atom": 0.42, "mean_states_per_eV_per_atom_in_ranges_from_the_fermi_level": {"−1.5 to 0 eV": 0.66, "−0.3 to 0 eV": 0.42, "0 to 0.3 eV": 0.45, "0 to 1.5 eV": 0.87}, "shares_at_the_fermi_level_percent": {"La 5d": 56, "Y 4d": 30, "La 4f": 5, "Ga 4p": 4, "N 2p": 2, "the rest": 3}, "states_at_the_fermi_level_per_eV_per_atom_of_its_element": {"La 5d": 0.58, "La 4f": 0.055, "Y 4d": 0.63, "Ga 4s": 0.003, "Ga 4p": 0.075, "N 2p": 0.035}}, "ground_state": {"method": "r²SCAN", "program": "our DFT code", "energy_above_hull_meV_per_atom": 108, "magnetic_order": "none"}, "notes_on_the_results": {"notes": ["Within 1.5 eV of the Fermi level the density of states, per eV and atom and averaged over about 0.1 eV, is highest (1.34) at the upper end of that range. Within 1.5 eV of the Fermi level it is lowest (0.41) at −0.05 eV."]}, "run_times": {"this_property": ["Our DFT code, r²SCAN single point with density of states (5 atoms, 392 k-points, 2,366-point k-mesh for the density of states): 25 s on 4 vCPUs (Intel Xeon)."]}}